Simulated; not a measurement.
{"step": "AlH3(N(CH3)3)* → AlH3* + N(CH3)3*", "covered_by": "acac*, 5 in the cell, or 3.1 a nm²", "abbreviations": {"acac": "acetylacetonate, C5H7O2"}, "face": "Ir(111)", "about": "Part of a network of reactions for the thermal atomic layer deposition of Ir on itself. In rev-vdW-DF2's tests of this slab with Cl, CO and an adatom, a finer k-mesh than the energies' moved an energy of adsorption by up to 0.02 eV (1.0%), a wider cell (where the site was the same) by 0.05 eV (2.3%), and more held layers by 0.06 eV (2.9%), where the percentages are of those energies' mean size.", "method": "Plane-wave PAW DFT in our DFT code. rev-vdW-DF2 made the structures and vibrations, from starts that learned potentials proposed, and r²SCAN+rVV10, optB88-vdW and RPBE are single points on those structures. optB88-vdW is close kin to rev-vdW-DF2, so their agreement shows little. RPBE has no dispersion, so it binds large fragments too weakly, to the slab and to each other. A star marks what is adsorbed. Energies are electronic, with no zero-point energy unless they say so. PET-MAD ran with D3 dispersion. The slab is Ir150, with its lowest 100 atoms held, in a cell of 1.61 nm² by 32.5 Å, with a dipole correction. Its k-mesh is 2×2 shifted for structures and 3×3 shifted for energies, which are extrapolated from a Gaussian smearing of 0.2 eV. Each energy had a search for lower electronic states. rev-vdW-DF2's also tested for a magnet, and the other methods have spin only where it found one. In a bond or a structure the slab's atoms are marked (s) and the layer's (l), and z is from the slab's highest atom under the layer alone. Atoms count as bonded within 1.22 times the sum of their covalent radii plus 0.1 Å, and hollows of different stacking aren't told apart. Wavenumbers are with the slab held still, so by the reduced mass the stretch of a bond to one of its atoms is too low, by up to about half where that atom is much the lighter. The layer is held still too, so the stretch of a heavy atom's bond to one of its light atoms can be several times too low. The layer's copies are spectators, and whatever the equation names is added to them. Every structure has that same count, which stay whole on the slab but are arranged anew, and its energy is taken against the layer alone, as its own search arranged it, which needn't be the lowest way. What is added can squeeze the spectators into the rest of a small cell, which can cost more than on a wide face at this coverage. Only a metal atom that is added, bare or in a complex, may bond to spectators, and not if one of its ligands is their like. Any other bond to one counts as another species, and so as another step. Whether such a layer would form, or last at a process's temperature, isn't tested here. Each reactant and product is at its lowest found, in a cell of its own with the whole layer. But AlH3(N(CH3)3)* was sought by landing the free molecule, so a lower form may lie behind a barrier. A path may pass through such a form, and the values still count from the given one.", "the_layer_alone_in_rev-vdW-DF2": {"copies_by_their_bonds": {"C to 1 Ir; O to 1 Ir (×2)": 3, "C to 1 Ir (×2); O to 1 Ir (×2)": 2}}, "search": "The learned potential PET-MAD began 36 scans and 80 guesses with the bonds half made, tried tops in 128 further arrangements of the spectators, and refined the lowest. Another search began from a low pose of AlH3(N(CH3)3)* that DFT had relaxed, and DFT also tried pulling that apart. DFT tried only the lowest few paths, and a lower one may exist. Moves between sites, of the spectators too, are taken to be faster than the step.", "known_errors": ["Against 15 barriers of small molecules on Ru, Rh, Ir and NiAl, derived from measurements (three are those of functionals that match molecular beams, one of them RPBE), the mean absolute error was 0.41 eV (46% of the mean size) in rev-vdW-DF2, 0.50 (55%) in r²SCAN+rVV10, 0.35 (39%) in optB88-vdW and 0.16 (18%) in RPBE. On average rev-vdW-DF2 put the 7 from the gas 0.56 eV (77%) too low, the 5 splittings on the surface 0.29 eV (31%) too low and the 3 recombinations 0.28 eV (22%) too high. In rev-vdW-DF2, 29 differences between them of over 0.2 eV (0.87 on average) were 58% off, and 86% had the right sign. So rev-vdW-DF2 missed our pass mark (0.2 eV and 25%, with differences under 50% off and 85% right in sign). RPBE met it. Trends between faces are barely tested. No measured case had a halogen, a precursor or a large ligand, or was on Mo or a silicide.", "In all 26 whole reactions that were checked against tabulated enthalpies (of metal halides, carbonyls and RuO₄), all four methods put the way from the gaseous precursor to the film too far uphill, by a mean 1.6 to 1.9 eV a molecule (47% to 57% of the mean size). Their spread doesn't show this error, and how it's shared among the steps is unknown.", "That check is of clean faces. Among spectators only two values were checked, water's binding among O on Ru and CO's barrier to burning among O on Rh (with 0.44 of a layer, against the measured 0.5), and the mean absolute error was 0.18 eV (20% of the mean size) in rev-vdW-DF2, 0.33 (37%) in r²SCAN+rVV10, 0.18 (21%) in optB88-vdW and 0.27 (30%) in RPBE. These are too few for a pass.", "A lower arrangement may exist. A fragment that is no step's reactant has seldom had such a start.", "Of 161 random states and tops on covered faces, a search twice as long from another seed found one lower by over 0.1 eV for 29 (18%), by 1.12 eV at most, and only a higher one for 25. It found one for 1 of the 2 that had none.", "In 14 random cases with no spin in the narrower cells, VASP's r²SCAN+rVV10 gave the saddles' heights over their two ends within 0.008 eV of this program's on average (1.0% of their mean size), and 0.04 eV at worst."], "outcome": "On the lowest proposed path DFT couldn't converge this step's saddle, so the barrier is only an estimate, which may be too high or too low. The top is no stationary point: DFT relaxed it with its reacting coordinates held where PET-MAD's path was highest, and with springs on any other bond within the adsorbate that was about to part. Its distances from the slab were held too, as a first relaxation slid away from that point or was otherwise unsound. ", "in_rev-vdW-DF2": {"apart": {"AlH3(N(CH3)3)*": "Al to 3 Ir; H to 1 Ir (×3); Al to a spectator's O"}, "at_the_top": {"bonds_to_the_slab_Å": {"Al1–Ir(s)": [2.36, 2.41, 2.72, 3.1], "H15–Ir(s)": [1.65], "H16–Ir(s)": [1.62], "H17–Ir(s)": [1.71]}, "own_bonds_Å": {"C2–N6": 1.45, "N6–C7": 1.45, "N6–C11": 1.45, "Al1–H15": 1.89, "Al1–H16": 1.89, "Al1–H17": 1.89}, "bader_charge_e": 1.47, "bader_charges_e": {"Al1": 2.31, "C2": 0.34, "N6": -0.97, "C7": 0.34, "C11": 0.35}, "work_function_eV": {"the_layer_alone": 3.24, "with_it": 3.47}, "wavenumbers_cm-1": "20i 20 48 65 76 94 237 251 256 273 308 353 412 425 485 533 551 567 821 862 879 961 1033 1036 1036 1084 1088 1164 1259 1271 1387 1392 1422 1427 1430 1431 1445 1452 1455 1540 1894 2026 2783 2791 2806 2967 2970 2992 3024 3026 3032", "to_the_nearest_spectators_Å": ["Al1–O(l) 1.76", "H4–H(l) 2.04", "H3–H(l) 2.10"]}}, "notes": ["Some of the clean face's values are from a cell of another width.", "The clean face's top is no saddle."], "doubts": ["The barrier to getting through the layer from the gas has no estimate here, and may be what limits this step.", "Some of these results are doubtful; see the notes after them."], "notes_on_the_results": {"doubts": ["AlH3(N(CH3)3)* is 0.51 eV higher in rev-vdW-DF2 in the lowest pose found with no bond past the usual limit.", "In rev-vdW-DF2 1 of 5 starts of AlH3(N(CH3)3)* didn't stay as they were. The lowest of those became AlH2(N(CH3)3)* + H*, 0.52 eV above the given state, which may be short-lived.", "On PET-MAD 12 of 56 starts of AlH3(N(CH3)3)* broke up, so it may split where it reaches the slab, as most of those starts put it in a ready hole in the layer. Its state is only the lowest that stayed whole.", "On PET-MAD 40 of 112 starts of AlH3(N(CH3)3)* on the clean face broke up, so it may split as it lands. Its state is only the lowest that stayed whole."]}, "run_times": ["a search for a fragment's layers with the learned potential PET-MAD (276 atoms): 7,503 s on 16 vCPUs (AMD EPYC).", "anneals by molecular dynamics, and relaxations with a learned potential, and not DFT (220 atoms): 168 s on one shared H100.", "relaxations with a learned potential, and not DFT (220 atoms): 5 s on one shared H100.", "rev-vdW-DF2 relaxation of a slab in our DFT code, 5 runs (220 atoms): 433 to 1,259 s each on 16 vCPUs (AMD EPYC, Intel Xeon).", "a run of our DFT code that needed more memory (220 atoms): 724 s on 32 vCPUs (AMD EPYC).", "rev-vdW-DF2 single point on a slab in our DFT code, with a search for lower electronic states (220 atoms): 925 s on 60 vCPUs (Intel Xeon).", "a search for a fragment's poses with the learned potential PET-MAD (167 atoms): 2,840 s on 16 vCPUs (Intel Xeon).", "a search for a step's saddles with the learned potential PET-MAD, 3 runs (167 to 237 atoms): 8,315 to 8,718 s each on 16 vCPUs (AMD EPYC).", "a search for a fragment's poses among spectators with the learned potential PET-MAD (237 atoms): 4,815 s on 16 vCPUs (AMD EPYC).", "rev-vdW-DF2 search for a saddle and its ends in our DFT code, with the learned potential PET-MAD choosing the steps, 4 runs (237 atoms): 2,311 to 4,597 s each on 16 vCPUs (AMD EPYC, Intel Xeon).", "r²SCAN+rVV10 single point on a slab in our DFT code, with a search for lower electronic states, 2 runs (220 to 237 atoms): 382 to 615 s each on 32 vCPUs (AMD EPYC).", "optB88-vdW single point on a slab in our DFT code, with a search for lower electronic states, 2 runs (220 to 237 atoms): 180 to 184 s each on 32 vCPUs (AMD EPYC).", "RPBE single point on a slab in our DFT code, with a search for lower electronic states, 2 runs (220 to 237 atoms): 177 to 232 s each on 32 vCPUs (AMD EPYC, Intel Xeon).", "rev-vdW-DF2 single point on a slab in our DFT code, with a search for lower electronic states (220 atoms): 237 s on 16 vCPUs (Intel Xeon).", "rev-vdW-DF2 relaxation of a held top in our DFT code, with the learned potential PET-MAD choosing the steps (237 atoms): 729 s on 16 vCPUs (AMD EPYC).", "rev-vdW-DF2 single point on a slab in our DFT code, with a search for lower electronic states (237 atoms): 1,058 s on 32 vCPUs (AMD EPYC).", "rev-vdW-DF2 force constants of an adsorbate by finite differences in our DFT code, 3 runs (237 atoms): 1,663 to 8,591 s each on 16 vCPUs (AMD EPYC, Intel Xeon)."]}